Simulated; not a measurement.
{"material": "amorphous SiO₂/largely crystalline HfO₂ with an oxide layer of 75% Sc and 25% Ti", "family": "dipole layers between amorphous silica and largely crystalline hafnia", "design": {"dopant": "Ti", "codopant": "Sc", "share": 75}, "added_cations_1e14_per_cm2": {"Sc": 5.44, "Ti": 1.81}, "method": "Learned potentials made this structure. NEP89 quenched the two films, and PET-MAD relaxed them, and then, with every mass set to 25 u, melted the middle of the stack at 5000 K, held it at 3200 K for 4.5 ps, cooled it to 1400 K in 9 ps and then to 100 K, and relaxed it. r²SCAN at 500 eV (PAW, Γ point, dipole correction) then relaxed it for up to 12 steps, towards 0.12 eV/Å. Atoms tagged 0 stayed where the potentials put them, and those tagged 2 moved as one body. The undoped stacks' and crystalline oxides' values were calculated beforehand in the DFT code, with the same PAW files. A threshold shift is the vacuum step of a blank, which is the same stack with a layer of HfO₂, less this stack's.", "check_against_measurements": "This method missed its check: for six elements, differences between mean shifts were 0.32 V off, where 0.25 was allowed and predicting no change gives 0.44. That supports a large change's direction, and not its size. The other quantities are unchecked. Measured with Sc alone, in other stacks: −0.05 V for a whole film of its oxide, with fixed charge taken out (Adachi et al., ECS Transactions 11(4), 157, 2007). Measured with Ti alone, in other stacks: about +0.25 V for 1 nm of its oxide (Maeng et al., Applied Physics Letters 96, 082905, 2010).", "limits": "There is no silicon channel, gate metal or fixed charge, and the layer was put at the interface by hand. The potentials have no explicit long-range electrostatics. PET-MAD's energies favour large dipoles more than r²SCAN's do, so it probably exaggerates differences between layers. The slab's free faces can set its gap. The melt's height is fixed by an assumed volume for each oxide, which the added thickness mostly repeats.", "note": "This is one small glass. Its step scatters from glass to glass by 0.6 to 1.2 V, depending on the layer, so only the mean of many is a prediction. A state's shares are as the DFT code divides it among the atoms, and another division would give other shares.", "zero_of_the_shifts": "The blank only adds HfO₂ to HfO₂, which should shift nothing, yet its vacuum step lies 0.26 ± 0.05 V from that of the stack with no layer, for an unknown cause. So the zero of these shifts is unsure by about that much, and those from the blank were mostly more negative than the measured ones. This layer's mean shift is negative from the blank and positive from the stack with no layer, so the calculation doesn't show which way it moves a threshold.", "threshold_shift_of_all_cells_V": {"mean": -0.134, "standard_error": 0.06, "cells": 128, "mean_from_the_stack_with_no_layer": 0.131}, "r2SCAN": {"vacuum_step_hafnia_less_silica_eV": -2.311, "slab_gap_eV": 3.615, "highest_filled_state_shares": {"O": 0.95, "Si": 0.02, "Hf": 0.0, "Sc": 0.02, "Ti": 0.01}, "lowest_empty_state_shares": {"O": 0.23, "Si": 0.0, "Hf": 0.03, "Sc": 0.07, "Ti": 0.68}, "threshold_shift_V": 0.482, "largest_force_left_eV_per_angstrom": 0.23, "dopants": {"Sc": {"effective_coordination_number": 4.99, "oxygen_bond_angstrom": 2.075, "share_of_its_oxygens_on_Si": 0.36, "share_of_its_oxygens_on_Hf": 0.64}, "Ti": {"effective_coordination_number": 4.31, "oxygen_bond_angstrom": 1.871, "share_of_its_oxygens_on_Si": 0.4, "share_of_its_oxygens_on_Hf": 0.4}}, "Si_O_Si_bridges": 38, "oxygens_on_one_Si": 20, "O_O_bonds": 0}, "structure_from_the_learned_potentials": {"cell_angstrom": [10.5, 10.5, 29.0], "elements": "O O Si O O Si O O O O Si Si O Si O O Si Si Si O Si O O O Si Si O O O O Si Si O O O O Si O O O O O Si O Si Si O Si O O O O Si O O O O O O O O Si O Si Si Si O O Si O O O O O Hf O O O O O O Hf Hf Hf Hf O Hf Hf O O O O O O O Hf O Hf O O O O O O Hf O Hf Hf O O Hf O Hf O O O O O Hf Hf Hf O O Hf O O O Hf O O O Hf Hf O O Hf O O O O Hf Hf O O O Sc Sc O Ti O O O O Sc Ti O O Sc O O Sc O O O Sc", "tags": "100111001101111001110010100101000110100000010100001100010110011111110101211221212111122111112222212112211222112221221111111122221112212212112222111111111111111111111", "positions_angstrom": [[5.908, 3.655, 10.76], [4.109, 6.675, 7.498], [1.584, 4.051, 8.022], [9.671, 0.944, 10.847], [6.955, 7.648, 13.448], [1.823, 3.974, 11.173], [2.352, 7.379, 5.745], [8.678, 5.124, 7.638], [3.752, 2.306, 9.928], [8.255, 3.872, 9.623], [1.629, 8.667, 6.466], [6.251, 6.602, 12.369], [0.177, 0.844, 13.354], [1.628, 9.084, 9.608], [9.412, 2.872, 12.735], [1.655, 8.47, 8.092], [7.398, 9.168, 8.554], [1.225, 2.238, 17.277], [10.384, 1.804, 12.019], [2.15, 4.745, 14.584], [3.836, 0.393, 6.323], [2.869, 3.189, 7.554], [0.386, 6.834, 13.984], [0.127, 3.354, 7.857], [8.616, 4.907, 16.177], [7.943, 5.652, 6.274], [7.91, 9.407, 5.454], [2.377, 8.281, 10.818], [6.96, 10.434, 7.634], [2.262, 0.08, 9.694], [5.672, 6.67, 7.918], [6.789, 10.482, 6.014], [5.194, 10.15, 5.773], [0.052, 9.152, 9.925], [4.994, 7.426, 11.721], [5.534, 3.272, 6.68], [9.356, 9.857, 10.727], [0.074, 8.82, 5.978], [6.182, 8.06, 8.614], [6.534, 6.389, 6.587], [7.602, 4.289, 5.402], [2.514, 9.981, 6.071], [3.943, 3.288, 6.324], [4.914, 0.054, 10.333], [9.007, 8.393, 6.18], [5.231, 0.314, 11.937], [3.984, 0.674, 7.929], [2.973, 6.073, 6.492], [8.116, 2.613, 7.305], [3.692, 1.853, 5.569], [8.215, 6.408, 15.69], [1.694, 4.368, 9.618], [9.042, 3.619, 8.153], [3.614, 4.779, 5.67], [7.008, 1.477, 5.369], [7.172, 5.939, 11.163], [8.846, 6.849, 5.628], [0.992, 5.001, 12.123], [7.989, 0.762, 14.863], [8.65, 8.45, 7.779], [5.913, 5.393, 8.886], [3.722, 0.757, 9.488], [1.213, 2.491, 11.423], [1.499, 5.809, 13.422], [4.513, 3.003, 11.188], [6.886, 4.739, 10.07], [9.358, 9.214, 12.219], [3.374, 4.048, 11.696], [7.038, 2.917, 6.139], [7.944, 9.605, 9.99], [1.665, 5.462, 7.243], [4.807, 1.86, 12.285], [0.367, 5.95, 23.624], [1.764, 6.796, 16.391], [2.43, 4.422, 19.551], [8.007, 7.691, 21.616], [5.287, 0.696, 21.811], [4.437, 7.588, 14.985], [8.052, 2.44, 23.57], [1.441, 9.238, 19.256], [0.362, 2.45, 23.63], [4.632, 2.38, 17.691], [2.616, 7.619, 19.507], [7.948, 7.569, 19.381], [1.71, 4.846, 16.535], [0.36, 9.453, 23.631], [6.76, 4.191, 23.197], [10.138, 7.344, 15.897], [9.286, 9.552, 19.907], [3.414, 2.42, 19.681], [5.695, 5.395, 13.289], [9.268, 8.82, 14.847], [8.007, 4.189, 21.612], [8.052, 9.436, 23.576], [5.286, 4.196, 21.807], [1.509, 7.701, 23.202], [0.037, 0.698, 21.814], [2.686, 0.432, 19.476], [2.757, 7.707, 21.615], [3.945, 9.4, 20.017], [8.267, 3.699, 15.212], [8.007, 0.688, 21.618], [5.286, 7.699, 21.809], [9.064, 5.902, 20.013], [7.739, 4.315, 19.527], [0.035, 7.701, 21.815], [4.171, 2.446, 22.097], [6.758, 7.691, 23.2], [5.709, 2.008, 16.091], [6.242, 1.029, 18.356], [1.507, 0.701, 23.205], [8.056, 5.935, 23.571], [9.423, 2.445, 22.099], [8.648, 2.447, 19.904], [5.61, 2.444, 23.624], [2.803, 9.452, 23.575], [1.398, 6.077, 19.316], [2.714, 2.527, 16.694], [5.213, 5.859, 18.2], [9.334, 2.18, 14.585], [10.316, 9.688, 18.018], [0.203, 2.257, 16.051], [2.91, 6.517, 13.082], [7.85, 0.576, 19.511], [2.758, 4.199, 21.611], [2.808, 5.951, 23.566], [2.805, 2.454, 23.573], [9.425, 5.945, 22.098], [0.831, 9.162, 16.343], [5.454, 5.611, 16.207], [6.586, 6.035, 19.722], [9.421, 9.448, 22.102], [6.756, 0.691, 23.202], [3.903, 5.912, 19.982], [5.614, 5.944, 23.621], [4.175, 5.948, 22.093], [6.766, 9.288, 19.656], [0.037, 4.196, 21.813], [5.787, 3.83, 18.65], [1.027, 0.995, 18.29], [1.512, 4.198, 23.2], [4.17, 9.448, 22.1], [5.61, 9.444, 23.628], [2.758, 0.705, 21.618], [3.883, 7.741, 17.934], [0.344, 9.319, 13.692], [6.371, 7.405, 15.669], [1.018, 3.612, 18.194], [3.455, 8.225, 12.323], [9.402, 7.877, 17.816], [6.158, 9.611, 16.249], [8.198, 4.611, 17.674], [6.742, 0.052, 12.336], [4.262, 5.619, 14.491], [6.938, 0.708, 16.427], [4.211, 9.838, 12.714], [6.505, 7.521, 17.766], [7.794, 9.453, 13.512], [8.657, 0.362, 17.621], [3.839, 0.38, 17.883], [2.814, 8.425, 15.779], [2.23, 8.883, 13.919], [3.41, 4.714, 17.773], [10.252, 5.193, 16.221], [5.314, 9.325, 18.288]]}, "structure_after_r2SCAN": {"cell_angstrom": [10.5, 10.5, 29.0], "elements": "O O Si O O Si O O O O Si Si O Si O O Si Si Si O Si O O O Si Si O O O O Si Si O O O O Si O O O O O Si O Si Si O Si O O O O Si O O O O O O O O Si O Si Si Si O O Si O O O O O Hf O O O O O O Hf Hf Hf Hf O Hf Hf O O O O O O O Hf O Hf O O O O O O Hf O Hf Hf O O Hf O Hf O O O O O Hf Hf Hf O O Hf O O O Hf O O O Hf Hf O O Hf O O O O Hf Hf O O O Sc Sc O Ti O O O O Sc Ti O O Sc O O Sc O O O Sc", "tags": "100111001101111001110010100101000110100000010100001100010110011111110101211221212111122111112222212112211222112221221111111122221112212212112222111111111111111111111", "positions_angstrom": [[5.858, 3.56, 10.698], [4.109, 6.675, 7.498], [1.584, 4.051, 8.022], [9.705, 0.819, 10.828], [6.752, 7.404, 13.447], [1.805, 3.84, 11.168], [2.352, 7.379, 5.745], [8.678, 5.124, 7.638], [3.688, 2.236, 9.942], [8.242, 3.842, 9.616], [1.629, 8.667, 6.466], [6.092, 6.392, 12.328], [0.145, 0.674, 13.34], [1.584, 9.026, 9.608], [9.387, 2.704, 12.7], [1.655, 8.47, 8.092], [7.398, 9.168, 8.554], [1.017, 1.775, 17.123], [10.405, 1.66, 12.012], [1.957, 4.61, 14.646], [3.836, 0.393, 6.323], [2.869, 3.189, 7.554], [0.232, 6.633, 13.934], [0.127, 3.354, 7.857], [8.374, 4.517, 16.067], [7.943, 5.652, 6.274], [7.91, 9.407, 5.454], [2.342, 8.194, 10.785], [6.96, 10.434, 7.634], [2.188, 0.033, 9.683], [5.672, 6.67, 7.918], [6.789, 10.482, 6.014], [5.194, 10.15, 5.773], [0.016, 9.011, 9.948], [4.86, 7.246, 11.687], [5.534, 3.272, 6.68], [9.343, 9.744, 10.75], [0.074, 8.82, 5.978], [6.182, 8.06, 8.614], [6.534, 6.389, 6.587], [7.602, 4.289, 5.402], [2.514, 9.981, 6.071], [3.943, 3.288, 6.324], [4.808, -0.055, 10.323], [9.007, 8.393, 6.18], [5.115, 0.178, 11.923], [3.984, 0.674, 7.929], [2.973, 6.073, 6.492], [8.116, 2.613, 7.305], [3.692, 1.853, 5.569], [7.974, 6.007, 15.568], [1.696, 4.302, 9.634], [9.042, 3.619, 8.153], [3.614, 4.779, 5.67], [7.008, 1.477, 5.369], [7.112, 5.824, 11.178], [8.846, 6.849, 5.628], [0.893, 4.805, 12.11], [7.839, 0.4, 14.772], [8.65, 8.45, 7.779], [5.913, 5.393, 8.886], [3.653, 0.696, 9.475], [1.239, 2.341, 11.429], [1.366, 5.625, 13.406], [4.485, 2.906, 11.189], [6.849, 4.663, 10.043], [9.295, 9.106, 12.246], [3.341, 3.935, 11.744], [7.038, 2.917, 6.139], [7.927, 9.558, 10.006], [1.665, 5.462, 7.243], [4.762, 1.743, 12.273], [0.005, 5.409, 23.501], [1.428, 6.632, 16.443], [2.267, 3.836, 19.399], [7.645, 7.15, 21.492], [4.925, 0.155, 21.688], [4.191, 7.241, 15.01], [7.69, 1.899, 23.447], [1.19, 8.708, 19.054], [-0.0, 1.909, 23.506], [4.402, 1.857, 17.533], [2.351, 7.083, 19.346], [7.699, 7.069, 19.241], [1.432, 4.702, 16.613], [-0.002, 8.912, 23.508], [6.397, 3.65, 23.074], [9.824, 6.996, 15.746], [9.007, 9.062, 19.786], [3.198, 1.873, 19.572], [5.546, 5.161, 13.211], [8.956, 8.47, 14.792], [7.645, 3.648, 21.489], [7.689, 8.896, 23.453], [4.924, 3.655, 21.684], [1.147, 7.16, 23.079], [-0.325, 0.157, 21.69], [2.431, -0.101, 19.307], [2.395, 7.166, 21.492], [3.653, 8.865, 19.897], [7.983, 3.321, 15.112], [7.645, 0.147, 21.494], [4.924, 7.158, 21.686], [8.798, 5.395, 19.898], [7.464, 3.801, 19.389], [-0.328, 7.16, 21.692], [3.809, 1.906, 21.973], [6.396, 7.151, 23.077], [5.512, 1.524, 15.972], [5.939, 0.503, 18.262], [1.145, 0.16, 23.082], [7.694, 5.394, 23.447], [9.06, 1.904, 21.976], [8.366, 1.928, 19.807], [5.248, 1.903, 23.501], [2.441, 8.911, 23.452], [1.232, 5.492, 18.899], [2.525, 1.878, 16.587], [4.991, 5.363, 18.034], [9.124, 1.878, 14.474], [10.062, 9.273, 17.887], [-0.082, 1.803, 15.971], [2.766, 6.336, 13.045], [7.554, 0.071, 19.399], [2.396, 3.658, 21.488], [2.446, 5.41, 23.442], [2.443, 1.913, 23.45], [9.062, 5.404, 21.975], [0.523, 8.949, 16.11], [5.259, 5.192, 16.068], [6.327, 5.529, 19.585], [9.058, 8.907, 21.979], [6.394, 0.15, 23.079], [3.611, 5.37, 19.87], [5.252, 5.404, 23.498], [3.813, 5.407, 21.97], [6.501, 8.775, 19.56], [-0.326, 3.655, 21.69], [5.573, 3.306, 18.511], [0.776, 0.553, 18.194], [1.15, 3.658, 23.077], [3.808, 8.907, 21.977], [5.247, 8.903, 23.505], [2.395, 0.164, 21.495], [3.698, 7.178, 17.878], [0.2, 9.189, 13.864], [6.163, 7.047, 15.536], [0.839, 3.138, 18.045], [3.343, 8.073, 12.307], [9.174, 7.459, 17.694], [6.004, 9.16, 16.134], [7.972, 4.211, 17.566], [6.621, -0.125, 12.292], [4.062, 5.269, 14.38], [6.768, 0.253, 16.307], [4.098, 9.694, 12.709], [6.299, 7.06, 17.649], [7.63, 9.185, 13.407], [8.396, -0.07, 17.528], [3.565, -0.238, 17.706], [2.608, 8.186, 15.718], [2.088, 8.691, 13.89], [3.25, 4.137, 17.609], [10.012, 4.799, 16.077], [5.09, 8.811, 18.177]]}, "run_times": ["melt and quench of 2 cells with the learned potential PET-MAD, 64 runs (165 atoms): 2,443 to 5,454 s each on 4 vCPUs (AMD EPYC, Intel Xeon).", "r²SCAN relaxation, 128 runs (165 atoms): 82 to 1,142 s each on 16 vCPUs (AMD EPYC, Intel Xeon).", "HSE06 single point, 4 runs (165 atoms): 401 to 666 s each on 16 vCPUs (AMD EPYC)."]}